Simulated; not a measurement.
{"series": "A film of a tetragonal (P4mm) perovskite-type crystal (001), 25 cation planes thick, ending in BO₂, at the polar bulk's lattice, between Pt(001) electrodes", "what_changes": "the film", "about": "These values are gathered from the members' own records, and the series may have further members that aren't given here. A pair of members is compared in the methods that have both. The methods disagree on it if two put it in opposite orders, each by more than any stated margin, and it's otherwise too close to tell if one is within that margin. Signs are counted likewise. A percentage is null where the mean size is within the margin. Agreement between methods doesn't show that they're right.", "quantities": [{"quantity": "the electron barrier at the top electrode, with the polarisation pointing towards it, with HSE06's band edges, in eV", "methods_and_checks": ["Each is a shorted, periodic stack at 0 K, relaxed in r²SCAN+rVV10 in VASP from one domain, with interfaces that the learned potential PET-MAD proposed. The other methods are single points on that structure. The electrodes are strained onto the film, by amounts and in cells that can differ between members. An alloy is one ordered arrangement. A stack with an electrode of pure Fe, Co or Ni has collinear spin, and any other has no spin, even if it's magnetic. A barrier is the distance from the Fermi level to the film's band edge, extrapolated to its outermost cations along the straight line of the electrostatic potential at its middle's atoms, whose slope is the field. In a polar (001) fluorite that line is fitted with a tail from each face, which falls to 31% a plane, so its field is the one that the middle would have without the faces' distortions. The values with HSE06's edges are r²SCAN+rVV10's, moved by HSE06's shift of the edge in the film's bulk, so for one bulk their changes are r²SCAN+rVV10's own. These ideal interfaces miss our marks against measured ones, which are rough, oxidised and full of defects. Our 52 barriers with HSE06's edges are a mean of 0.6 eV (28%) off, counting three that we couldn't calculate as wholly wrong, and their changes between electrodes 0.47 eV (94%), with 71% of signs right. In GaN the Fermi level always came out too near the valence band, by up to 1.2 eV. In our own tests, HSE06 in the whole stack differed from its edges alone by a mean of 0.15 eV, and by up to 0.7 (25%). An electrode twice as thick moved two stacks' barriers by up to 0.07 eV (3%), and Quantum ESPRESSO matched VASP's PBEsol barriers to a mean of 0.01 eV (under 1%). Faces of nearly the same energy can have very different barriers, and the search can miss a lower one. Between HfO₂, Hf₀.₅Zr₀.₅O₂ and ZrO₂ on one electrode, beyond the usual shift between those films, 30% of the barriers differed by over 0.25 eV (14% of their mean), and the worst by 2.5 eV, which can reverse the change on switching. So such a difference may come from the face that was found, and not from the film or electrode."]}, {"quantity": "the electron barrier at the top electrode, with the polarisation pointing towards it, in eV", "methods_and_checks": ["Each is a shorted, periodic stack at 0 K, relaxed in r²SCAN+rVV10 in VASP from one domain, with interfaces that the learned potential PET-MAD proposed. The other methods are single points on that structure. The electrodes are strained onto the film, by amounts and in cells that can differ between members. An alloy is one ordered arrangement. A stack with an electrode of pure Fe, Co or Ni has collinear spin, and any other has no spin, even if it's magnetic. A barrier is the distance from the Fermi level to the film's band edge, extrapolated to its outermost cations along the straight line of the electrostatic potential at its middle's atoms, whose slope is the field. In a polar (001) fluorite that line is fitted with a tail from each face, which falls to 31% a plane, so its field is the one that the middle would have without the faces' distortions. These ideal interfaces miss our marks against measured ones, which are rough, oxidised and full of defects. Our 52 barriers with HSE06's edges are a mean of 0.6 eV (28%) off, counting three that we couldn't calculate as wholly wrong, and their changes between electrodes 0.47 eV (94%), with 71% of signs right. In GaN the Fermi level always came out too near the valence band, by up to 1.2 eV. In our own tests, HSE06 in the whole stack differed from its edges alone by a mean of 0.15 eV, and by up to 0.7 (25%). An electrode twice as thick moved two stacks' barriers by up to 0.07 eV (3%), and Quantum ESPRESSO matched VASP's PBEsol barriers to a mean of 0.01 eV (under 1%). Faces of nearly the same energy can have very different barriers, and the search can miss a lower one. Between HfO₂, Hf₀.₅Zr₀.₅O₂ and ZrO₂ on one electrode, beyond the usual shift between those films, 30% of the barriers differed by over 0.25 eV (14% of their mean), and the worst by 2.5 eV, which can reverse the change on switching. So such a difference may come from the face that was found, and not from the film or electrode."], "members": [{"member": "BaTiO₃", "note": "Its cell has 16 Å², with an electrode strained by up to 1%. It has doubts on the k-mesh. ", "r²SCAN+rVV10": -0.26, "PBEsol": -0.26, "LDA": -0.26, "RPBE": -0.25, "TASK": -0.27}, {"member": "PbTiO₃", "note": "Its cell has 15 Å², with an electrode strained by up to 1%. It has doubts on a band edge that may pin a lower method.", "r²SCAN+rVV10": 0.45, "PBEsol": 0.27, "LDA": 0.22, "RPBE": 0.31, "TASK": 0.61}], "agreement": {"margin": 0.05, "all methods": {"on_each_member's_sign": {"agree": 2, "disagree": 0}, "on_each_pair's_order": {"agree": 1, "disagree": 0}}, "PBEsol against r²SCAN+rVV10": {"on_each_member's_sign": {"agree": 2, "disagree": 0}, "on_each_pair's_order": {"agree": 1, "disagree": 0}, "mean_difference": -0.09, "mean_absolute_difference_as_percent_of_the_mean_size": 25.4, "mean_absolute_difference_in_changes_between_members_as_percent_of_their_mean_size": 25.4}, "LDA against r²SCAN+rVV10": {"on_each_member's_sign": {"agree": 2, "disagree": 0}, "on_each_pair's_order": {"agree": 1, "disagree": 0}, "mean_difference": -0.115, "mean_absolute_difference_as_percent_of_the_mean_size": 32.4, "mean_absolute_difference_in_changes_between_members_as_percent_of_their_mean_size": 32.4}, "RPBE against r²SCAN+rVV10": {"on_each_member's_sign": {"agree": 2, "disagree": 0}, "on_each_pair's_order": {"agree": 1, "disagree": 0}, "mean_difference": -0.065, "mean_absolute_difference_as_percent_of_the_mean_size": 21.1, "mean_absolute_difference_in_changes_between_members_as_percent_of_their_mean_size": 21.1}, "TASK against r²SCAN+rVV10": {"on_each_member's_sign": {"agree": 2, "disagree": 0}, "on_each_pair's_order": {"agree": 1, "disagree": 0}, "mean_difference": 0.075, "mean_absolute_difference_as_percent_of_the_mean_size": 23.9, "mean_absolute_difference_in_changes_between_members_as_percent_of_their_mean_size": 23.9}}}, {"quantity": "the electron barrier at the top electrode, with the polarisation pointing away from it, with HSE06's band edges, in eV", "methods_and_checks": ["Each is a shorted, periodic stack at 0 K, relaxed in r²SCAN+rVV10 in VASP from one domain, with interfaces that the learned potential PET-MAD proposed. The other methods are single points on that structure. The electrodes are strained onto the film, by amounts and in cells that can differ between members. An alloy is one ordered arrangement. A stack with an electrode of pure Fe, Co or Ni has collinear spin, and any other has no spin, even if it's magnetic. A barrier is the distance from the Fermi level to the film's band edge, extrapolated to its outermost cations along the straight line of the electrostatic potential at its middle's atoms, whose slope is the field. In a polar (001) fluorite that line is fitted with a tail from each face, which falls to 31% a plane, so its field is the one that the middle would have without the faces' distortions. The values with HSE06's edges are r²SCAN+rVV10's, moved by HSE06's shift of the edge in the film's bulk, so for one bulk their changes are r²SCAN+rVV10's own. These ideal interfaces miss our marks against measured ones, which are rough, oxidised and full of defects. Our 52 barriers with HSE06's edges are a mean of 0.6 eV (28%) off, counting three that we couldn't calculate as wholly wrong, and their changes between electrodes 0.47 eV (94%), with 71% of signs right. In GaN the Fermi level always came out too near the valence band, by up to 1.2 eV. In our own tests, HSE06 in the whole stack differed from its edges alone by a mean of 0.15 eV, and by up to 0.7 (25%). An electrode twice as thick moved two stacks' barriers by up to 0.07 eV (3%), and Quantum ESPRESSO matched VASP's PBEsol barriers to a mean of 0.01 eV (under 1%). Faces of nearly the same energy can have very different barriers, and the search can miss a lower one. Between HfO₂, Hf₀.₅Zr₀.₅O₂ and ZrO₂ on one electrode, beyond the usual shift between those films, 30% of the barriers differed by over 0.25 eV (14% of their mean), and the worst by 2.5 eV, which can reverse the change on switching. So such a difference may come from the face that was found, and not from the film or electrode."], "members": [{"member": "BaTiO₃", "note": "Its cell has 16 Å², with an electrode strained by up to 1%. It has doubts on the k-mesh. ", "HSE06's edges on r²SCAN+rVV10's line-up": 0.77}, {"member": "PbTiO₃", "note": "Its cell has 15 Å², with an electrode strained by up to 1%. It has doubts on a band edge that may pin a lower method.", "HSE06's edges on r²SCAN+rVV10's line-up": 1.42}]}, {"quantity": "the electron barrier at the top electrode, with the polarisation pointing away from it, in eV", "methods_and_checks": ["Each is a shorted, periodic stack at 0 K, relaxed in r²SCAN+rVV10 in VASP from one domain, with interfaces that the learned potential PET-MAD proposed. The other methods are single points on that structure. The electrodes are strained onto the film, by amounts and in cells that can differ between members. An alloy is one ordered arrangement. A stack with an electrode of pure Fe, Co or Ni has collinear spin, and any other has no spin, even if it's magnetic. A barrier is the distance from the Fermi level to the film's band edge, extrapolated to its outermost cations along the straight line of the electrostatic potential at its middle's atoms, whose slope is the field. In a polar (001) fluorite that line is fitted with a tail from each face, which falls to 31% a plane, so its field is the one that the middle would have without the faces' distortions. These ideal interfaces miss our marks against measured ones, which are rough, oxidised and full of defects. Our 52 barriers with HSE06's edges are a mean of 0.6 eV (28%) off, counting three that we couldn't calculate as wholly wrong, and their changes between electrodes 0.47 eV (94%), with 71% of signs right. In GaN the Fermi level always came out too near the valence band, by up to 1.2 eV. In our own tests, HSE06 in the whole stack differed from its edges alone by a mean of 0.15 eV, and by up to 0.7 (25%). An electrode twice as thick moved two stacks' barriers by up to 0.07 eV (3%), and Quantum ESPRESSO matched VASP's PBEsol barriers to a mean of 0.01 eV (under 1%). Faces of nearly the same energy can have very different barriers, and the search can miss a lower one. Between HfO₂, Hf₀.₅Zr₀.₅O₂ and ZrO₂ on one electrode, beyond the usual shift between those films, 30% of the barriers differed by over 0.25 eV (14% of their mean), and the worst by 2.5 eV, which can reverse the change on switching. So such a difference may come from the face that was found, and not from the film or electrode."], "members": [{"member": "BaTiO₃", "note": "Its cell has 16 Å², with an electrode strained by up to 1%. It has doubts on the k-mesh. ", "r²SCAN+rVV10": 0.37, "PBEsol": 0.27, "LDA": 0.25, "RPBE": 0.3, "TASK": 0.5}, {"member": "PbTiO₃", "note": "Its cell has 15 Å², with an electrode strained by up to 1%. It has doubts on a band edge that may pin a lower method.", "r²SCAN+rVV10": 0.89, "PBEsol": 0.7, "LDA": 0.66, "RPBE": 0.74, "TASK": 1.12}], "agreement": {"margin": 0.05, "all methods": {"on_each_member's_sign": {"agree": 2, "disagree": 0}, "on_each_pair's_order": {"agree": 1, "disagree": 0}}, "PBEsol against r²SCAN+rVV10": {"on_each_member's_sign": {"agree": 2, "disagree": 0}, "on_each_pair's_order": {"agree": 1, "disagree": 0}, "mean_difference": -0.145, "mean_absolute_difference_as_percent_of_the_mean_size": 23.0, "mean_absolute_difference_in_changes_between_members_as_percent_of_their_mean_size": 17.3}, "LDA against r²SCAN+rVV10": {"on_each_member's_sign": {"agree": 2, "disagree": 0}, "on_each_pair's_order": {"agree": 1, "disagree": 0}, "mean_difference": -0.175, "mean_absolute_difference_as_percent_of_the_mean_size": 27.8, "mean_absolute_difference_in_changes_between_members_as_percent_of_their_mean_size": 21.2}, "RPBE against r²SCAN+rVV10": {"on_each_member's_sign": {"agree": 2, "disagree": 0}, "on_each_pair's_order": {"agree": 1, "disagree": 0}, "mean_difference": -0.11, "mean_absolute_difference_as_percent_of_the_mean_size": 17.5, "mean_absolute_difference_in_changes_between_members_as_percent_of_their_mean_size": 15.4}, "TASK against r²SCAN+rVV10": {"on_each_member's_sign": {"agree": 2, "disagree": 0}, "on_each_pair's_order": {"agree": 1, "disagree": 0}, "mean_difference": 0.18, "mean_absolute_difference_as_percent_of_the_mean_size": 28.6, "mean_absolute_difference_in_changes_between_members_as_percent_of_their_mean_size": 19.2}}}, {"quantity": "the upward polarisation in the film's middle, as a share of the bulk's at the same strain, after relaxing from the upward state", "methods_and_checks": ["Each is a shorted, periodic stack at 0 K, relaxed in r²SCAN+rVV10 in VASP from one domain, with interfaces that the learned potential PET-MAD proposed. The other methods are single points on that structure. The electrodes are strained onto the film, by amounts and in cells that can differ between members. An alloy is one ordered arrangement. A stack with an electrode of pure Fe, Co or Ni has collinear spin, and any other has no spin, even if it's magnetic. The barriers' changes on switching also miss our mark. Eight are a mean of 0.7 eV (130%) from measured ones, which is worse than guessing no change. SrRuO₃'s screening length on BaTiO₃ is 2.1 and 3.4 times two measured ones. An electrode twice as thick moved two stacks' changes by 0.05 eV (14 and 10%). Faces of nearly the same energy can have very different barriers, and the search can miss a lower one. Between HfO₂, Hf₀.₅Zr₀.₅O₂ and ZrO₂ on one electrode, beyond the usual shift between those films, 30% of the barriers differed by over 0.25 eV (14% of their mean), and the worst by 2.5 eV, which can reverse the change on switching. So such a difference may come from the face that was found, and not from the film or electrode."], "members": [{"member": "BaTiO₃", "note": "Its cell has 16 Å², with an electrode strained by up to 1%. It has doubts on the k-mesh. ", "r²SCAN+rVV10": 0.84}, {"member": "PbTiO₃", "note": "Its cell has 15 Å², with an electrode strained by up to 1%. It has doubts on a band edge that may pin a lower method.", "r²SCAN+rVV10": 0.97}]}, {"quantity": "the top electrode's electron barrier with the polarisation pointing away from it, less that with it pointing towards it, in eV", "methods_and_checks": ["Each is a shorted, periodic stack at 0 K, relaxed in r²SCAN+rVV10 in VASP from one domain, with interfaces that the learned potential PET-MAD proposed. The other methods are single points on that structure. The electrodes are strained onto the film, by amounts and in cells that can differ between members. An alloy is one ordered arrangement. A stack with an electrode of pure Fe, Co or Ni has collinear spin, and any other has no spin, even if it's magnetic. A barrier is the distance from the Fermi level to the film's band edge, extrapolated to its outermost cations along the straight line of the electrostatic potential at its middle's atoms, whose slope is the field. In a polar (001) fluorite that line is fitted with a tail from each face, which falls to 31% a plane, so its field is the one that the middle would have without the faces' distortions. A cubic electrode on a perovskite starts from one registry in both polarities, and otherwise each polarity has its own lowest interfaces. A change in their bonding can outweigh the imperfect screening, and reverse the sign. The barriers' changes on switching also miss our mark. Eight are a mean of 0.7 eV (130%) from measured ones, which is worse than guessing no change. SrRuO₃'s screening length on BaTiO₃ is 2.1 and 3.4 times two measured ones. An electrode twice as thick moved two stacks' changes by 0.05 eV (14 and 10%). Faces of nearly the same energy can have very different barriers, and the search can miss a lower one. Between HfO₂, Hf₀.₅Zr₀.₅O₂ and ZrO₂ on one electrode, beyond the usual shift between those films, 30% of the barriers differed by over 0.25 eV (14% of their mean), and the worst by 2.5 eV, which can reverse the change on switching. So such a difference may come from the face that was found, and not from the film or electrode."]}, {"quantity": "the top electrode's effective screening length, in Å", "methods_and_checks": ["Each is a shorted, periodic stack at 0 K, relaxed in r²SCAN+rVV10 in VASP from one domain, with interfaces that the learned potential PET-MAD proposed. The other methods are single points on that structure. The electrodes are strained onto the film, by amounts and in cells that can differ between members. An alloy is one ordered arrangement. A stack with an electrode of pure Fe, Co or Ni has collinear spin, and any other has no spin, even if it's magnetic. A barrier is the distance from the Fermi level to the film's band edge, extrapolated to its outermost cations along the straight line of the electrostatic potential at its middle's atoms, whose slope is the field. In a polar (001) fluorite that line is fitted with a tail from each face, which falls to 31% a plane, so its field is the one that the middle would have without the faces' distortions. The effective screening length is ε₀ times the barrier's change on switching, over the displacement field's. A cubic electrode on a perovskite starts from one registry in both polarities, and otherwise each polarity has its own lowest interfaces. A change in their bonding can outweigh the imperfect screening, and reverse the sign. The barriers' changes on switching also miss our mark. Eight are a mean of 0.7 eV (130%) from measured ones, which is worse than guessing no change. SrRuO₃'s screening length on BaTiO₃ is 2.1 and 3.4 times two measured ones. An electrode twice as thick moved two stacks' changes by 0.05 eV (14 and 10%). Faces of nearly the same energy can have very different barriers, and the search can miss a lower one. Between HfO₂, Hf₀.₅Zr₀.₅O₂ and ZrO₂ on one electrode, beyond the usual shift between those films, 30% of the barriers differed by over 0.25 eV (14% of their mean), and the worst by 2.5 eV, which can reverse the change on switching. So such a difference may come from the face that was found, and not from the film or electrode."]}, {"quantity": "the field along the polarisation, in MV/cm", "methods_and_checks": ["Each is a shorted, periodic stack at 0 K, relaxed in r²SCAN+rVV10 in VASP from one domain, with interfaces that the learned potential PET-MAD proposed. The other methods are single points on that structure. The electrodes are strained onto the film, by amounts and in cells that can differ between members. An alloy is one ordered arrangement. A stack with an electrode of pure Fe, Co or Ni has collinear spin, and any other has no spin, even if it's magnetic. A barrier is the distance from the Fermi level to the film's band edge, extrapolated to its outermost cations along the straight line of the electrostatic potential at its middle's atoms, whose slope is the field. In a polar (001) fluorite that line is fitted with a tail from each face, which falls to 31% a plane, so its field is the one that the middle would have without the faces' distortions. A cubic electrode on a perovskite starts from one registry in both polarities, and otherwise each polarity has its own lowest interfaces. A change in their bonding can outweigh the imperfect screening, and reverse the sign. The barriers' changes on switching also miss our mark. Eight are a mean of 0.7 eV (130%) from measured ones, which is worse than guessing no change. SrRuO₃'s screening length on BaTiO₃ is 2.1 and 3.4 times two measured ones. An electrode twice as thick moved two stacks' changes by 0.05 eV (14 and 10%). Faces of nearly the same energy can have very different barriers, and the search can miss a lower one. Between HfO₂, Hf₀.₅Zr₀.₅O₂ and ZrO₂ on one electrode, beyond the usual shift between those films, 30% of the barriers differed by over 0.25 eV (14% of their mean), and the worst by 2.5 eV, which can reverse the change on switching. So such a difference may come from the face that was found, and not from the film or electrode."]}]}